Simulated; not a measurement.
{"formula": "La3Rh9GeB2", "space_group": "P-3m1", "property": "plasma frequency and Fermi velocity", "method": {"name": "r²SCAN", "program": "The DFT code and BoltzTraP2 26.3.1", "known_error": "In our tests on 28 metals, its plasma frequencies missed the measured ones by 13% in the median and were mostly too high, most of all in the magnets Fe and FeSn, at 1.7 and 2.6 times the measured."}, "notes": ["BoltzTraP2 interpolated the bands from 1661 irreducible k-points. The sums over the Fermi surface are at 300 K, without spin–orbit coupling. The plasma frequency is Drude's, unscreened. All electrons are taken to have one mean free path λ, which isn't calculated. Correlations that make electrons heavier are left out."], "values": {"plasma_frequency_eV": 2.93, "rms_fermi_velocity_1e5_m_per_s": 2.68, "resistivity_times_mean_free_path_1e-16_ohm_m2": 18.1, "lowest_plasma_frequency_eV": 2.68, "highest_plasma_frequency_eV": 3.04, "resistivity_times_mean_free_path_along_best_axis_1e-16_ohm_m2": 16.7, "resistivity_times_mean_free_path_along_worst_axis_1e-16_ohm_m2": 21.6}, "structure": {"cell": {"a": 6.152, "c": 7.614}, "sites": [["La", "1a", 0, 0, 0], ["La", "2d", "1/3", "2/3", 0.3356], ["Rh", "3e", 0.5, 0, 0], ["Rh", "6i", 0.1783, 0.8217, 0.6872], ["Ge", "1b", 0, 0, 0.5], ["B", "2d", "1/3", "2/3", 0.8548]], "relaxed_in": "r²SCAN", "starting_structure": "a calculated one from the Alexandria database"}, "ground_state": {"method": "r²SCAN", "program": "dft", "energy_above_hull_meV_per_atom": 54, "magnetic_order": "none"}, "notes_on_the_results": {"notes": ["The plasma frequency is 3.04 eV in the ab plane and 2.68 along c, with a root mean square of 2.93. On their own k-mesh, these sums have 0.76 states per eV and atom at the Fermi level.", "The resistivity times λ is 16.7 × 10⁻¹⁶ Ω m² in the ab plane and 21.6 along c, with a harmonic mean of 18.1."]}, "run_times": {"this_property": ["r²SCAN single point with band energies, 10 runs (15 atoms, 240 k-points): from 14 s (bands at 38 k-points) to 90 s (bands at 831 k-points) on 16 vCPUs, summing to 8.0 min.", "BoltzTraP2, band interpolation and Boltzmann transport, 5 runs (15 atoms, 9 bands): from 5 s (38 irreducible k-points) to 23 s (1,661 irreducible k-points) on 4 vCPUs (AMD EPYC), summing to 49 s.", "Together these used 2.2 vCPU-hours."]}}